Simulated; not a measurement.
{"formula": "Y2FeSn4", "space_group": "Amm2", "property": "orbital make-up of the electronic states", "method": {"name": "r²SCAN, with Löwdin's projections of the states", "program": "our DFT code", "known_error": "In our tests on 61 crystals, our DFT code and VASP agreed within 0.05 eV on a centre and 1 point on a share nine times in ten, but another choice of orbitals often changes a share by 10 to 60% of itself, and typically moves a centre by 0.1 eV, or by 0.3 for an early metal's d and 0.7 for a metal's p."}, "notes": ["Our DFT code projects the states on free atoms' orbitals, made orthogonal by Löwdin's method, and our own script averages over energy, so counts and shares are approximate.", "A shell's centre is the mean energy of the middle 80% of its filled states, over all its element's atoms, and its marks are the means around their 10% and 90% points. Its count includes its share of the bonds, so a formally empty shell has one too.", "Energies are from the Fermi level, and states are counted down to −12 eV, or −17 for Y 4d, Sn 5s and Sn 5p. A shell may have gaps between its marks, so its centre is a mean and needn't be a level. Weight in a distant band can pull a mark far out, and the centre too.", "Densities of states are of both spins, and are converged to about 5%, except beside narrow peaks and in dips. Those at the Fermi level are averaged over about 0.1 eV, so beside a steep edge they take in its tail.", "The rest of the states lies in shells that aren't named, such as most elements' outer s, or in no orbital, as between the atoms. Most metals' empty p shells aren't projected on, so their neighbours' counts and shares take in part of that weight.", "The d shell of Y is wide enough to take in part of the neighbours' states, so its weight in the filled states and at the Fermi level can be too high.", "These states are calculated without spin–orbit coupling, which would split Sn 5p.", "The remaining notes are on the crystal's structure and ground state.", "r²SCAN puts the magnetic metals Cr, Fe and Co too low in energy beside many of their compounds, so one that has been made can seem unstable, most of all where that element is among its competing phases.", "r²SCAN can give a metal moments that are too large, or that the real one lacks, and can choose the wrong order."], "caution": "The crystal's structure or ground state is in some doubt; see the notes after the results.", "structure": {"cell": {"a": 4.497, "b": 4.501, "c": 16.914}, "sites": [["Y", "2a", 0, 0, 0], ["Y", "2b", 0.5, 0, 0.2088], ["Fe", "2a", 0, 0, 0.7973], ["Sn", "2a", 0, 0, 0.3649], ["Sn", "2a", 0, 0, 0.6499], ["Sn", "2b", 0.5, 0, 0.5358], ["Sn", "2b", 0.5, 0, 0.8623]], "relaxed_in": "r²SCAN", "starting_structure": "a guess, made by putting other elements into a known structure and scaling its cell"}, "values": {"filled_shells": {"Y 4d": {"electrons_per_atom": 2.2, "centre_eV": -2.26, "lower_mark_eV": -7.1, "upper_mark_eV": -0.4}, "Fe 3d": {"electrons_per_atom": 6.9, "centre_eV": -2.51, "lower_mark_eV": -4.0, "upper_mark_eV": -0.6}, "Sn 5s": {"electrons_per_atom": 1.4, "centre_eV": -7.66, "lower_mark_eV": -9.8, "upper_mark_eV": -3.5}, "Sn 5p": {"electrons_per_atom": 2.8, "centre_eV": -2.94, "lower_mark_eV": -6.8, "upper_mark_eV": -0.9}}, "states_at_the_fermi_level_per_eV_per_atom": 0.43, "mean_states_per_eV_per_atom_in_ranges_from_the_fermi_level": {"−1.5 to 0 eV": 0.6, "−0.3 to 0 eV": 0.53, "0 to 0.3 eV": 0.43, "0 to 1.5 eV": 0.5}, "shares_at_the_fermi_level_percent": {"Y 4d": 32, "Fe 3d": 31, "Sn 5p": 28, "Sn 5s": 5, "the rest": 5}, "states_at_the_fermi_level_per_eV_per_atom_of_its_element": {"Y 4d": 0.48, "Fe 3d": 0.95, "Sn 5s": 0.036, "Sn 5p": 0.21}}, "ground_state": {"method": "r²SCAN", "program": "our DFT code", "energy_above_hull_meV_per_atom": 116, "magnetic_order": "antiferromagnetic"}, "notes_on_the_results": {"notes": ["Within 1.5 eV of the Fermi level the density of states, per eV and atom and averaged over about 0.1 eV, is highest (0.84) at −1.45 eV. Within 1.5 eV of the Fermi level it is lowest (0.40) at +0.10 eV.", "The remaining notes are on the crystal's structure and ground state.", "In its magnetic order, a distortion shifts atoms by up to 0.03 Å, which is averaged out in the structure that is given."]}, "run_times": {"this_property": ["Our DFT code, r²SCAN single point with density of states (14 atoms, 160 k-points, 960-point k-mesh for the density of states, spin-polarised): 3.0 min on 16 vCPUs (AMD EPYC)."]}}